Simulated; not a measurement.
{"formula": "LaSe", "space_group": "Fm-3m", "property": "an error bar on a formation energy", "method": {"name": "BEEF-vdW's ensemble, starting from the crystal as relaxed in r²SCAN+rVV10", "program": "VASP 6.6.1", "settings": {"compare": "elements"}, "run_in": "BEEF-vdW", "as_run": ["Energies in BEEF-vdW, by VASP. Each spread is one standard deviation over its ensemble of functionals, with the structures and densities held.", "The crystal was relaxed again in BEEF-vdW, and its volume grew by 2.9%."], "by_quantity": ["formation energy: BEEF-vdW, with its ensemble's spread"], "in_general": "The crystal, its elements and competing phases are relaxed in BEEF-vdW, which has an ensemble of variants (Wellendorff et al., 2012). All variants are GGAs with the same dispersion, so their spread misses shared errors. Of our 124 nonmagnetic compounds, 65% had a measured enthalpy within one spread. BEEF-vdW's formation enthalpies averaged 0.18 eV per atom too shallow for insulators, 0.12 for carbides, nitrides and borides, and about right for intermetallics. VASP gives the energies, their parts, forces and stresses, and ASE makes the ensemble's members from the parts. Our own scripts step the structures to their minima, take differences between phases, and work out the members' spread and shares."}, "notes": ["Energies in BEEF-vdW, by VASP. Each spread is one standard deviation over its ensemble of functionals, with the structures and densities held.", "It wasn't set against any competing phase."], "structure": {"cell": {"a": 6.08}, "sites": [["La", "4a", 0, 0, 0], ["Se", "4b", 0.5, 0.5, 0.5]], "relaxed_in": "r²SCAN+rVV10", "starting_structure": "a measured one from the Crystallography Open Database"}, "values": {"formation_energy_in_BEEF-vdW_in_eV_per_atom": -1.979, "spread_of_the_formation_energy_over_BEEF-vdW's_ensemble_in_eV_per_atom": 0.145}, "notes_on_the_results": {"notes": ["The crystal was relaxed again in BEEF-vdW, and its volume grew by 2.9%.", "Formation energy: −1.979 eV per atom, with a spread of 0.145, from double hcp La (space group P6_3/mmc) and trigonal Se (space group P3_121)."], "on_the_method": {"uncertainty_of_the_calculation": {"formation energy": "0.15 eV per atom"}}}, "run_times": {"this_calculation": ["VASP, BEEF-vdW single point (2 atoms, 5×5×5 k-mesh, light settings): 11 s on 16 vCPUs (Intel Xeon).", "The learned potential PET-OMat, finite-difference Hessian to precondition DFT's relaxation, 2 runs (2 atoms): 9 to 12 s each on 4 vCPUs (AMD EPYC).", "VASP, BEEF-vdW relaxation, 2 runs (2 atoms, 3 steps): 49 s (1,024 k-points) and 57 s (12×12×12 k-mesh) on 16 vCPUs.", "VASP, BEEF-vdW single point with its error ensemble, 3 runs: from 12 s (2 atoms, 12×12×12 k-mesh) to 2.0 min (4 atoms, 980 k-points) on 16 vCPUs (AMD EPYC), summing to 2.4 min.", "Together these used 72 vCPU-minutes."]}}